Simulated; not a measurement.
{"formula": "VCrB4", "space_group": "P6/mmm", "property": "optical response and colour of a metal", "method": {"name": "r²SCAN", "program": "dft", "known_error": "In our tests on 21 metals, its reflectance near 633 nm missed the measured one by 4 percentage points in the median, but by 19 to 28 in copper, TiN and AuAl₂, and in an earlier test by 38 in VN."}, "notes": ["The spectrum is that of independent particles, without local fields or spin–orbit coupling. The free electrons' damping isn't calculated, but taken as 0.1 eV. The transitions between bands are smeared by 0.1 eV, and their lifetimes, which would smooth peaks and dips, are left out.", "A reflectance is a flat surface's at normal incidence, and the colour is that of its mirror reflection in daylight. They and ε are means over polarisations. The film is free-standing and has that mean ε, and the sunlight is AM1.5G. The sphere is far smaller than the wavelength, and a value for a range is a mean over photon energy.", "These are the figures of the magnetic order that is given, and can change much with that order. The plasma energy and colour can be far off if the moments are false.", "The lowest plasmon is taken as the first energy at which ε₁ rises through zero with an ε₂ under 2, or under 5 if that zero is sharp. The strongest peak of energy loss can lie far higher. Over 8 eV ε₁ often grazes zero, so the plasmon can be many eV wide, and another zero could have counted. Its energy hasn't been tested against measurement.", "The remaining notes are on the crystal's structure and ground state.", "r²SCAN can give a metal moments that are too large, or that the real one lacks, and can choose the wrong order."], "values": {"unscreened_plasma_energy_of_free_electrons_eV": 3.52, "least_unscreened_plasma_energy_over_polarisations_eV": 3.1, "polarisation_of_plasmon_and_onset": "across c", "lowest_plasmon_eV": 10.05, "interband_onset_eV": null, "reflectance_percent": {"450 nm": 50, "550 nm": 52, "633 nm": 59, "650 nm": 59}, "permittivity_at_633_nm": {"ε1": -4.8, "ε2": 22}, "interband_ε2": {"0.5 eV": 62, "0.75 eV": 58, "1 eV": 46, "1.25 eV": 44, "1.5 eV": 33, "2 eV": 21, "3 eV": 13, "5 eV": 7.9}, "plasmonic_quality_−ε1/ε2_at_633_nm": 0.21, "colour_CIELAB": {"L*": 78, "a*": 4, "b*": 4, "C*": 5}, "sunlight_absorbed_by_an_opaque_piece_percent": 40, "daylight_through_a_10_nm_film_percent": 25, "width_of_hyperbolic_range_eV": 0.0, "absorption_of_a_small_sphere_in_water_um2_per_um3": {"400 to 700 nm": 16, "700 to 1350 nm": 4.1}, "mean_interband_ε2_from_800_to_2500_nm": 49}, "structure": {"cell": {"a": 2.981, "c": 6.129}, "sites": [["V", "1a", 0, 0, 0], ["Cr", "1b", 0, 0, 0.5], ["B", "4h", "1/3", "2/3", 0.2496]], "relaxed_in": "r²SCAN", "starting_structure": "a calculated one from the Materials Project"}, "ground_state": {"method": "r²SCAN", "program": "dft", "energy_above_hull_meV_per_atom": 0, "magnetic_order": "antiferromagnetic"}, "notes_on_the_results": {"notes": ["The free electrons' plasma energy is 3.52 eV (3.7 across c and 3.1 along c). The plasmon is given for light polarised across c, where the crystal conducts best. That polarisation's ε₁ first rises through zero at 0.73 eV, but with an ε₂ of 44 that is too damped to count as a plasmon. The lowest zero that is sharp, or has little loss, is the plasmon at 10.05 eV.", "For light polarised across c, the ε₂ of the transitions between bands is already over 1 at 0.3 eV, the lowest energy that is looked at, so no onset is given. A clear window, in which it stays under 1 just above the plasmon, is looked for only where the plasmon lies under 5 eV.", "At 633 nm, depending on the polarisation, it reflects 56% across c and 65% along c, a contrast of 9 points.", "The absorption of a small sphere of it in water has no strong, clear peak between 0.5 and 5 eV, but rises to 51 μm² per μm³ by 5 eV. The sphere's plasmon needs ε₁ near −3.5 and a small ε₂.", "From 2.73 eV to 3.86 eV, ε₁ is negative for one polarisation and positive for another, and that is the widest of several such stretches. But to count as hyperbolic it has to be larger in size than ε₂ in both, and no such range is 0.05 eV wide. Within that stretch it comes nearest at 3.52 eV, where ε is 2.3 + 11i across c and −3.0 + 8.8i along c."]}, "run_times": {"this_property": ["r²SCAN single point with independent-particle optics (12 atoms, 1,156 k-points, 56 empty bands, k·p interpolation between the k-points, spin-polarised): 5.8 min on 16 vCPUs (AMD EPYC)."]}}